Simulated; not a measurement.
{"formula": "LaFe4Sb12", "space_group": "Im-3", "property": "the elastic constants, and the bulk, shear and Young's moduli", "method": {"name": "small strains, starting from the crystal as relaxed in vdW-DF3-opt2", "program": "VASP 6.6.1", "run_in": "vdW-DF3-opt2", "as_run": ["VASP strained the relaxed crystal, in vdW-DF3-opt2."], "in_general": "The cell is strained slightly along each independent direction, its atoms are relaxed, and the elastic constants are read from the stresses, in the ground state's own method and magnetic order. The moduli are Hill's means for a dense polycrystal at 0 K. They say how a perfect crystal gives at first, and nothing of when it yields or breaks. Our DFT code, VASP or ABINIT gives the forces and stresses, and our own scripts fit the constants to them. Outside our DFT code they also relax the atoms, and they correct VASP's stress for its cutoff."}, "notes": ["VASP strained the relaxed crystal, in vdW-DF3-opt2."], "values": {"bulk_modulus_in_GPa": 91, "shear_modulus_in_GPa": 59, "Young's_modulus_in_GPa": 145}, "structure": {"cell": {"a": 9.137}, "sites": [["La", "2a", 0, 0, 0], ["Fe", "8c", 0.25, 0.25, 0.25], ["Sb", "24g", 0, 0.1628, 0.3352]], "relaxed_in": "vdW-DF3-opt2", "starting_structure": "a calculated one from the Materials Project"}, "notes_on_the_results": {"notes": ["Elastic constants in GPa (atoms relaxed under strains of about 2%): C₁₁ = 199, C₁₂ = 37.3, C₄₄ = 47.2.", "A polycrystal, by Hill's mean: bulk modulus 91.3 GPa, shear modulus 58.7 GPa, Young's modulus 145 GPa, Poisson's ratio 0.24."]}, "run_times": {"this_calculation": ["The learned potential PET-OMat, finite-difference Hessian to precondition DFT's relaxation, 3 runs (17 atoms): 11 to 12 s each on 4 vCPUs (AMD EPYC), summing to 35 s.", "VASP, vdW-DF3-opt2 relaxation in a fixed cell for the elastic constants, 3 runs (17 atoms, 8×8×8 k-mesh, spin-polarised): from 25 min (2 steps) to 7.0 h (14 steps) on 32 vCPUs (AMD EPYC), summing to 12 h.", "Together these used 379 vCPU-hours."]}}